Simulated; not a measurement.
{"formula": "Al(HPO4)(H2PO4)·4H2O", "space_group": "P2_1", "property": "relaxed structure and formation energy", "method": {"name": "r²SCAN+rVV10", "program": "dft", "known_error": "On layered crystals in our tests, it missed measured formation enthalpies by 0.08 eV per atom and volumes by 1.9% on average. Its competing phases and elements may have used any of our builds. Put on one zero, their energies agreed within 0.13 meV per atom in nine of ten, but about one magnetic run in fifty ended in another state."}, "notes": ["A learned potential took the relaxation's first steps, and DFT finished it. No distortion of lower symmetry was looked for, except any that an order of spins or orbitals brings, so the crystal may be unstable against one.", "The hull is built from a list of measured and predicted phases of these elements, in the same method. Most of those were relaxed by a learned potential and then loosely by DFT, which in a few left the potential's cell as it was.", "The formation energy leaves out zero-point energy, which matters with so much hydrogen.", "A label such as H1 counts that element's sites, in the structure's order.", "The formation energy is relative to fcc Al, H₂ molecules, black P (measured enthalpies usually start from red P or else from white P, which lies higher) and O₂ molecules.", "Our list of phases has no other structure of this formula, so none was compared.", "The gap in r²SCAN+rVV10 is typically 20 to 30% too narrow, by our tests."], "values": {"formation_energy_eV_per_atom": -1.689, "energy_above_hull_meV_per_atom": 0, "cohesive_energy_eV_per_atom": 4.41, "band_gap_eV": 6.33, "gap_is_direct": false, "least_direct_gap_eV": 6.36, "density_g_per_cm3": 2.27, "volume_Å3_per_atom": 8.23, "magnetic_order": "none", "dimensions_of_bonding": 2, "is_polar": true, "nearest_neighbours_Å": {"H–O": 0.97, "P–O": 1.51, "Al–O": 1.86}, "neighbours": {"Al": "6 O at 1.86 to 1.92 Å [AlO₆ octahedron]", "H1": "2 O at 1.10 and 1.33 Å (179° apart)", "H2, H3, H4, H5, H8 and H9": "1 O at 0.98 to 1.00 Å, facing 1 O at 1.62 to 1.75 Å (O–H···O 162 to 171°)", "H6, H7, H10 and H11": "1 O at 0.97 to 0.98 Å, facing 1 O at 1.82 to 1.90 Å (O–H···O 156 to 172°)", "P1 and P2": "4 O at 1.51 to 1.58 Å", "O1, O2, O5 and O6": "1 P at 1.51 to 1.53 Å and 1 Al at 1.86 to 1.90 Å (P–O–Al 138 to 143°)", "O3, O9 and O10": "1 H at 1.00 to 1.10 Å and 1 P at 1.56 to 1.58 Å", "O4": "1 H at 1.33 Å and 1 P at 1.54 Å", "O7 and O8": "2 H at 0.98 to 0.99 Å (108° apart) and 1 Al at 1.91 to 1.92 Å", "O11 and O12": "2 H at 0.97 to 0.98 Å (107 to 108° apart)"}, "lowest_mixture_of_other_formulas": [{"formula": "AlPO4·2H2O", "space_group": "Pbca", "share_of_atoms": 0.462, "formation_energy_eV_per_atom": -2.01}, {"formula": "(H3PO4)2·H2O", "space_group": "P2_1/c", "share_of_atoms": 0.365, "formation_energy_eV_per_atom": -1.559, "structure_is_from": "the Materials Project"}, {"formula": "H2O", "space_group": "R-3", "share_of_atoms": 0.173, "formation_energy_eV_per_atom": -1.067, "structure_is_from": "the Materials Project"}], "energy_above_that_mixture_meV_per_atom": -8}, "structure": {"cell": {"a": 7.23, "b": 7.409, "c": 8.324, "beta": 106.36}, "sites": [["Al", "2a", 0.0008, 0.0004, 0.2481], ["H", "2a", 0.014, 0.0026, 0.7478], ["H", "2a", 0.1882, 0.7227, 0.2033], ["H", "2a", 0.1891, 0.774, 0.7025], ["H", "2a", 0.284, 0.8929, 0.1389], ["H", "2a", 0.284, 0.6038, 0.6388], ["H", "2a", 0.3588, 0.5026, 0.4187], ["H", "2a", 0.3702, 0.9968, 0.9214], ["H", "2a", 0.4396, 0.1763, 0.1418], ["H", "2a", 0.4399, 0.323, 0.6421], ["H", "2a", 0.4325, 0.4472, 0.9479], ["H", "2a", 0.44, 0.0525, 0.4527], ["P", "2a", 0.189, 0.164, 0.6143], ["P", "2a", 0.1909, 0.3407, 0.1175], ["O", "2a", 0.0508, 0.3169, 0.6143], ["O", "2a", 0.054, 0.1849, 0.1161], ["O", "2a", 0.157, 0.0052, 0.727], ["O", "2a", 0.1598, 0.4976, 0.2281], ["O", "2a", 0.1811, 0.0999, 0.4393], ["O", "2a", 0.1807, 0.4004, 0.9395], ["O", "2a", 0.2031, 0.6425, 0.7107], ["O", "2a", 0.2038, 0.8551, 0.2112], ["O", "2a", 0.4039, 0.217, 0.702], ["O", "2a", 0.4066, 0.2834, 0.2014], ["O", "2a", 0.4295, 0.5094, 0.5378], ["O", "2a", 0.4354, 0.9881, 0.0405]], "relaxed_in": "r²SCAN+rVV10", "before_relaxation": {"source": "a guess, made by putting other elements into another crystal's structure, and relaxing or resizing it with learned potentials", "space_group": "P2_1", "cell": {"a": 7.422, "b": 7.411, "c": 8.362, "beta": 105.79}, "sites": [["Al", "2a", 0.0003, 0, 0.2481], ["H", "2a", 0.0122, 0.0022, 0.7478], ["H", "2a", 0.1861, 0.7228, 0.2051], ["H", "2a", 0.1865, 0.7742, 0.7048], ["H", "2a", 0.2794, 0.8927, 0.1407], ["H", "2a", 0.2801, 0.6048, 0.6411], ["H", "2a", 0.3656, 0.5007, 0.4215], ["H", "2a", 0.3701, 0.9978, 0.9224], ["H", "2a", 0.4305, 0.1784, 0.1394], ["H", "2a", 0.4322, 0.3192, 0.6408], ["H", "2a", 0.4395, 0.4472, 0.9501], ["H", "2a", 0.4428, 0.0517, 0.4504], ["P", "2a", 0.1845, 0.1624, 0.6135], ["P", "2a", 0.1859, 0.3416, 0.1166], ["O", "2a", 0.0528, 0.317, 0.6166], ["O", "2a", 0.054, 0.1853, 0.1182], ["O", "2a", 0.1528, 0.0043, 0.7267], ["O", "2a", 0.156, 0.4982, 0.2273], ["O", "2a", 0.1741, 0.0986, 0.4387], ["O", "2a", 0.1743, 0.4006, 0.9391], ["O", "2a", 0.2011, 0.6428, 0.7124], ["O", "2a", 0.2011, 0.8549, 0.2123], ["O", "2a", 0.3949, 0.2131, 0.6982], ["O", "2a", 0.3961, 0.2851, 0.1976], ["O", "2a", 0.4304, 0.5093, 0.5395], ["O", "2a", 0.4329, 0.9872, 0.0402]]}}, "notes_on_the_results": {"notes": ["Through its 6 O, Al shares corners with 4 P. Through its 4 O, each P shares corners with 2 Al.", "The strongest bonds, judged by their lengths, form layers and separate H₂O groups, and the shortest contact between those is H–O at 1.62 Å. Between atoms other than H it is O–O at 2.60 Å.", "The relaxed crystal is itself among the listed phases, one built by analogy with a form of GaH₁₁P₂O₁₂.", "No moments survive from a start with parallel spins.", "The band gap is indirect, from a point near k = (0, 0.4, 0) to Γ. The least direct gap lies at Γ. Here k is in the reciprocal axes of the conventional cell."]}, "run_times": {"relaxation_and_ground_state": ["The learned potential PET-MAD, first guess at the structure, which DFT may not use (52 atoms): 19 s on 4 vCPUs (AMD EPYC).", "r²SCAN+rVV10 single point (52 atoms, 24 k-points, spin-polarised): 24 s on 16 vCPUs (Intel Xeon).", "r²SCAN+rVV10 relaxation, 2 runs (52 atoms): 16 s (100 k-points, 2 steps) and 46 s (24 k-points, 12 steps) on 16 vCPUs.", "r²SCAN+rVV10 single point with band energies, 2 runs (52 atoms, 24 k-points): 12 s (bands at 20 k-points) and 52 s (bands at 74 k-points) on 16 vCPUs (AMD EPYC).", "Together these used 41 vCPU-minutes."]}}